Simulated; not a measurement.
{"material": "amorphous SiO₂/largely crystalline HfO₂ with an oxide layer of 75% Ac and 25% Y", "family": "dipole layers between amorphous silica and largely crystalline hafnia", "design": {"dopant": "Y", "codopant": "Ac", "share": 75}, "added_cations_1e14_per_cm2": {"Ac": 5.44, "Y": 1.81}, "method": "Learned potentials made this structure. NEP89 quenched the two films, and PET-MAD relaxed them, and then, with every mass set to 25 u, melted the middle of the stack at 5000 K, held it at 3200 K for 4.5 ps, cooled it to 1400 K in 9 ps and then to 100 K, and relaxed it. r²SCAN at 500 eV (PAW, Γ point, dipole correction) then relaxed it for up to 12 steps, towards 0.12 eV/Å. Atoms tagged 0 stayed where the potentials put them, and those tagged 2 moved as one body. The undoped stacks' and crystalline oxides' values were calculated beforehand in the DFT code, with the same PAW files. A threshold shift is the vacuum step of a blank, which is the same stack with a layer of HfO₂, less this stack's.", "check_against_measurements": "This method missed its check: for six elements, differences between mean shifts were 0.32 V off, where 0.25 was allowed and predicting no change gives 0.44. That supports a large change's direction, and not its size. The other quantities are unchecked. No measured shift was compared for Ac. Measured with Y alone, in other stacks: −0.14 V for 0.1 nm of its oxide, and −0.22 V for 0.7 nm (Zheng et al., IEEE Transactions on Electron Devices, 2022).", "limits": "There is no silicon channel, gate metal or fixed charge, and the layer was put at the interface by hand. The potentials have no explicit long-range electrostatics. PET-MAD's energies favour large dipoles more than r²SCAN's do, so it probably exaggerates differences between layers. The slab's free faces can set its gap. The melt's height is fixed by an assumed volume for each oxide, which the added thickness mostly repeats.", "note": "This is one small glass. Its step scatters from glass to glass by 0.6 to 1.2 V, depending on the layer, so only the mean of many is a prediction. A state's shares are as the DFT code divides it among the atoms, and another division would give other shares.", "zero_of_the_shifts": "The blank only adds HfO₂ to HfO₂, which should shift nothing, yet its vacuum step lies 0.26 ± 0.05 V from that of the stack with no layer, for an unknown cause. So the zero of these shifts is unsure by about that much, and those from the blank were mostly more negative than the measured ones.", "threshold_shift_of_all_cells_V": {"mean": -0.555, "standard_error": 0.07, "cells": 128, "mean_from_the_stack_with_no_layer": -0.291}, "r2SCAN": {"vacuum_step_hafnia_less_silica_eV": -0.923, "slab_gap_eV": 4.281, "highest_filled_state_shares": {"Si": 0.02, "O": 0.94, "Hf": 0.01, "Ac": 0.03, "Y": 0.0}, "lowest_empty_state_shares": {"Si": 0.04, "O": 0.65, "Hf": 0.06, "Ac": 0.15, "Y": 0.09}, "threshold_shift_V": -0.55, "largest_force_left_eV_per_angstrom": 0.114, "dopants": {"Ac": {"effective_coordination_number": 5.44, "oxygen_bond_angstrom": 2.522, "share_of_its_oxygens_on_Si": 0.46, "share_of_its_oxygens_on_Hf": 0.57}, "Y": {"effective_coordination_number": 3.94, "oxygen_bond_angstrom": 2.189, "share_of_its_oxygens_on_Si": 0.71, "share_of_its_oxygens_on_Hf": 0.0}}, "Si_O_Si_bridges": 41, "oxygens_on_one_Si": 15, "O_O_bonds": 0}, "structure_from_the_learned_potentials": {"cell_angstrom": [10.5, 10.5, 30.0], "elements": "Si Si O O O O O Si O O Si O O O Si O O O Si O O Si Si O O O O Si O O O O Si O Si O Si O Si O O O O O Si O Si Si Si O O Si Si O O O O O O Si O O O O O Si O Si Si O Si O O O O Hf O Hf Hf Hf O O O O O O Hf Hf Hf O O O Hf Hf Hf O O O O O Hf O O O O Hf Hf O O Hf O Hf O O O Hf Hf O O O Hf Hf O O Hf O Hf Hf O Hf O Hf O O O O O O O O O O O O O Ac O Y O Ac Y O O O O O Ac Ac O O Ac O Ac O", "tags": "00011101010000001100100100011011000111101101111110000000010110110001011022212212211211211212211211212222111122221212121212111122212211111111222211111111111111111111", "positions_angstrom": [[7.484, 8.54, 6.4], [7.099, 0.85, 6.388], [1.597, 6.34, 6.057], [7.89, 9.396, 17.007], [4.185, 7.464, 18.607], [9.619, 7.634, 10.923], [4.735, 9.194, 9.066], [2.906, 5.917, 10.999], [6.748, 2.186, 5.522], [1.579, 2.645, 10.248], [2.865, 2.581, 6.525], [6.34, 3.605, 7.632], [8.898, 7.745, 6.446], [1.711, 3.65, 6.088], [1.023, 4.974, 6.699], [5.766, 0.5, 7.288], [6.617, 7.761, 18.666], [8.688, 7.58, 13.428], [5.43, 6.338, 6.163], [4.28, 2.982, 5.885], [4.194, 6.832, 11.077], [6.027, 9.98, 8.538], [9.657, 0.68, 8.218], [10.196, 3.141, 11.864], [5.428, 6.012, 7.778], [2.886, 7.628, 8.014], [1.308, 4.886, 8.301], [5.359, 7.942, 17.508], [5.573, 5.005, 12.777], [9.919, 5.189, 6.507], [6.627, 0.146, 9.881], [8.031, 4.704, 12.131], [6.574, 5.019, 8.415], [10.076, 2.051, 9.013], [5.82, 3.424, 6.092], [3.191, 4.62, 10.035], [8.179, 0.022, 10.5], [9.587, 0.31, 18.395], [1.368, 5.42, 13.7], [6.456, 7.503, 5.734], [7.824, 9.356, 11.588], [9.952, 5.175, 10.379], [7.07, 8.876, 7.948], [1.729, 4.079, 14.529], [6.611, 5.343, 11.613], [6.415, 4.88, 10.034], [9.596, 4.629, 11.848], [7.836, 0.015, 15.772], [8.374, 7.847, 11.924], [3.097, 2.569, 8.124], [2.08, 8.963, 5.928], [1.762, 10.338, 6.759], [2.645, 7.499, 6.41], [8.332, 1.097, 7.408], [2.472, 10.2, 8.202], [7.482, 9.965, 5.588], [10.321, 6.966, 8.458], [2.867, 9.17, 10.508], [4.007, 6.961, 5.72], [0.037, 6.648, 10.022], [6.871, 9.826, 14.683], [2.395, 1.121, 6.004], [9.213, 10.052, 9.314], [1.575, 6.711, 10.477], [0.201, 0.15, 7.088], [9.241, 6.435, 7.337], [7.943, 5.784, 8.028], [10.42, 1.95, 10.684], [3.154, 8.936, 8.936], [8.759, 1.378, 11.068], [2.222, 3.667, 9.135], [5.884, 4.93, 5.436], [5.636, 4.183, 22.548], [5.639, 7.683, 22.541], [8.164, 0.689, 22.742], [0.339, 7.832, 20.406], [8.161, 7.688, 22.739], [4.38, 0.683, 24.125], [5.565, 0.599, 20.388], [9.63, 4.185, 24.137], [2.91, 7.68, 22.732], [9.591, 9.588, 20.637], [5.662, 7.046, 16.223], [0.389, 0.696, 22.544], [4.839, 9.462, 17.335], [1.456, 5.991, 20.837], [4.381, 4.181, 24.131], [0.345, 10.259, 16.917], [3.146, 9.571, 18.817], [5.67, 2.435, 24.505], [1.375, 4.319, 18.785], [0.386, 4.183, 22.554], [9.63, 7.686, 24.126], [8.056, 5.986, 18.988], [0.361, 3.995, 20.455], [3.23, 2.429, 24.56], [1.631, 9.386, 20.792], [7.201, 1.451, 16.164], [0.422, 9.438, 24.488], [2.314, 9.286, 16.707], [1.798, 9.434, 23.021], [0.388, 7.682, 22.543], [2.914, 0.686, 22.735], [3.231, 9.431, 24.546], [9.361, 5.241, 20.18], [1.692, 7.401, 16.554], [5.51, 4.336, 20.425], [9.686, 2.402, 19.97], [8.48, 5.941, 24.559], [9.633, 0.687, 24.129], [5.641, 0.693, 22.546], [1.794, 2.433, 23.034], [8.553, 5.436, 17.171], [5.669, 9.434, 24.493], [4.004, 4.082, 19.151], [7.046, 5.936, 23.03], [0.324, 0.708, 20.323], [8.161, 4.186, 22.751], [4.3, 2.759, 15.767], [3.231, 5.936, 24.557], [5.4, 7.643, 20.5], [7.048, 9.438, 23.029], [1.585, 2.328, 20.916], [2.833, 5.772, 17.035], [8.148, 9.468, 19.137], [6.27, 2.473, 20.858], [4.379, 7.68, 24.12], [1.794, 5.93, 23.033], [8.483, 9.436, 24.557], [2.808, 5.788, 19.16], [0.42, 5.938, 24.505], [7.046, 2.437, 23.036], [4.206, 6.034, 20.712], [2.621, 1.136, 13.608], [6.83, 9.347, 20.844], [1.547, 0.349, 18.661], [6.786, 6.047, 20.844], [4.31, 9.344, 20.47], [9.246, 7.683, 19.091], [1.609, 7.628, 18.741], [8.482, 2.436, 24.564], [5.67, 5.934, 24.497], [0.422, 2.433, 24.508], [2.91, 4.182, 22.748], [0.642, 0.786, 11.602], [8.242, 7.298, 15.646], [9.445, 0.225, 15.392], [5.215, 8.641, 11.328], [6.978, 7.002, 11.496], [8.08, 2.572, 18.072], [2.791, 0.647, 11.53], [10.37, 5.372, 13.076], [1.139, 1.448, 16.256], [4.594, 10.173, 12.579], [10.403, 8.222, 16.458], [4.072, 0.915, 19.052], [4.676, 0.392, 14.93], [0.524, 1.901, 14.023], [2.523, 5.42, 12.529], [1.63, 6.712, 14.641], [4.245, 4.838, 14.845], [6.742, 4.372, 18.866], [2.763, 2.566, 17.738], [6.98, 0.652, 19.02]]}, "structure_after_r2SCAN": {"cell_angstrom": [10.5, 10.5, 30.0], "elements": "Si Si O O O O O Si O O Si O O O Si O O O Si O O Si Si O O O O Si O O O O Si O Si O Si O Si O O O O O Si O Si Si Si O O Si Si O O O O O O Si O O O O O Si O Si Si O Si O O O O Hf O Hf Hf Hf O O O O O O Hf Hf Hf O O O Hf Hf Hf O O O O O Hf O O O O Hf Hf O O Hf O Hf O O O Hf Hf O O O Hf Hf O O Hf O Hf Hf O Hf O Hf O O O O O O O O O O O O O Ac O Y O Ac Y O O O O O Ac Ac O O Ac O Ac O", "tags": "00011101010000001100100100011011000111101101111110000000010110110001011022212212211211211212211211212222111122221212121212111122212211111111222211111111111111111111", "positions_angstrom": [[7.484, 8.54, 6.4], [7.099, 0.85, 6.388], [1.597, 6.34, 6.057], [7.587, 8.817, 16.732], [3.802, 7.024, 18.356], [9.641, 7.657, 10.845], [4.735, 9.194, 9.066], [2.925, 5.826, 10.994], [6.748, 2.186, 5.522], [1.573, 2.692, 10.228], [2.865, 2.581, 6.525], [6.34, 3.605, 7.632], [8.898, 7.745, 6.446], [1.711, 3.65, 6.088], [1.023, 4.974, 6.699], [5.766, 0.5, 7.288], [6.241, 7.286, 18.412], [8.853, 7.611, 13.356], [5.43, 6.338, 6.163], [4.28, 2.982, 5.885], [4.156, 6.806, 11.187], [6.027, 9.98, 8.538], [9.657, 0.68, 8.218], [10.197, 3.119, 11.812], [5.428, 6.012, 7.778], [2.886, 7.628, 8.014], [1.308, 4.886, 8.301], [4.994, 7.479, 17.273], [5.603, 5.017, 12.802], [9.919, 5.189, 6.507], [6.632, 0.167, 9.856], [8.01, 4.619, 12.118], [6.574, 5.019, 8.415], [10.076, 2.051, 9.013], [5.82, 3.424, 6.092], [3.285, 4.632, 9.925], [8.169, 0.038, 10.486], [9.209, -0.219, 18.133], [1.325, 5.105, 13.541], [6.456, 7.503, 5.734], [7.831, 9.352, 11.549], [9.85, 5.157, 10.299], [7.07, 8.876, 7.948], [1.431, 3.714, 14.324], [6.614, 5.33, 11.615], [6.414, 4.883, 10.029], [9.565, 4.589, 11.774], [7.507, -0.581, 15.477], [8.43, 7.858, 11.884], [3.097, 2.569, 8.124], [2.08, 8.963, 5.928], [1.762, 10.338, 6.759], [2.645, 7.499, 6.41], [8.332, 1.097, 7.408], [2.472, 10.2, 8.202], [7.482, 9.965, 5.588], [10.321, 6.966, 8.458], [2.83, 9.105, 10.492], [4.007, 6.961, 5.72], [0.037, 6.606, 10.013], [6.559, 9.156, 14.414], [2.395, 1.121, 6.004], [9.204, 10.059, 9.303], [1.562, 6.596, 10.505], [0.201, 0.15, 7.088], [9.241, 6.435, 7.337], [7.943, 5.784, 8.028], [10.43, 1.962, 10.631], [3.154, 8.936, 8.936], [8.727, 1.401, 11.061], [2.247, 3.678, 9.121], [5.884, 4.93, 5.436], [5.216, 3.701, 22.286], [5.219, 7.201, 22.279], [7.744, 0.207, 22.48], [-0.038, 7.374, 20.156], [7.741, 7.206, 22.477], [3.96, 0.201, 23.863], [5.2, 0.116, 20.115], [9.21, 3.703, 23.875], [2.49, 7.198, 22.47], [9.208, 9.099, 20.377], [5.287, 6.542, 16.015], [-0.031, 0.214, 22.282], [4.52, 9.003, 17.075], [0.985, 5.494, 20.601], [3.961, 3.699, 23.868], [-0.031, 9.772, 16.66], [2.787, 9.147, 18.572], [5.25, 1.953, 24.243], [0.931, 3.877, 18.538], [-0.034, 3.701, 22.292], [9.21, 7.204, 23.864], [7.621, 5.468, 18.677], [-0.068, 3.488, 20.189], [2.81, 1.947, 24.298], [1.249, 8.922, 20.566], [6.829, 0.841, 15.865], [0.002, 8.956, 24.226], [1.967, 8.852, 16.516], [1.378, 8.952, 22.759], [-0.032, 7.2, 22.281], [2.494, 0.204, 22.472], [2.811, 8.949, 24.284], [8.806, 4.498, 19.815], [1.406, 6.956, 16.373], [5.103, 3.857, 20.165], [9.292, 1.859, 19.696], [8.06, 5.459, 24.296], [9.213, 0.205, 23.866], [5.221, 0.211, 22.284], [1.374, 1.951, 22.772], [8.121, 4.898, 16.878], [5.25, 8.952, 24.23], [3.509, 3.556, 19.065], [6.626, 5.454, 22.768], [-0.064, 0.218, 20.05], [7.742, 3.704, 22.489], [4.062, 2.411, 15.694], [2.812, 5.454, 24.294], [5.016, 7.173, 20.235], [6.629, 8.956, 22.767], [1.168, 1.845, 20.665], [2.499, 5.264, 16.889], [7.786, 8.951, 18.866], [5.916, 1.996, 20.576], [3.959, 7.198, 23.858], [1.374, 5.448, 22.771], [8.063, 8.954, 24.295], [2.396, 5.304, 18.959], [0.0, 5.456, 24.242], [6.626, 1.955, 22.774], [3.806, 5.589, 20.474], [2.332, 0.706, 13.55], [6.452, 8.857, 20.596], [1.168, -0.128, 18.424], [6.39, 5.566, 20.583], [3.941, 8.881, 20.226], [8.849, 7.12, 18.917], [1.236, 7.152, 18.535], [8.062, 1.954, 24.302], [5.25, 5.452, 24.235], [0.002, 1.951, 24.245], [2.49, 3.7, 22.486], [0.589, 0.702, 11.405], [7.895, 6.784, 15.296], [9.099, -0.302, 15.116], [5.235, 8.618, 11.395], [7.029, 6.978, 11.507], [7.662, 2.089, 17.834], [2.745, 0.576, 11.496], [10.352, 5.389, 12.937], [0.659, 1.024, 16.091], [4.601, 10.288, 12.404], [10.105, 7.664, 16.189], [3.714, 0.458, 18.79], [4.435, 0.118, 14.856], [0.174, 1.496, 13.836], [2.509, 5.06, 12.395], [1.796, 6.339, 14.488], [4.066, 4.59, 14.828], [6.212, 3.933, 18.526], [2.351, 2.164, 17.467], [6.595, 0.111, 18.734]]}, "run_times": ["melt and quench of 2 cells with the learned potential PET-MAD, 64 runs (164 atoms): 2,298 to 8,428 s each on 4 vCPUs (AMD EPYC, Intel Xeon).", "r²SCAN relaxation, 128 runs (164 atoms): 363 to 3,059 s each on 16 vCPUs (AMD EPYC, Intel Xeon).", "HSE06 single point, 4 runs (164 atoms): 1,008 to 1,417 s each on 16 vCPUs (AMD EPYC, Intel Xeon)."]}